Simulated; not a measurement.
{"formula": "Ba2CrWO6", "space_group": "I4/mmm", "property": "lattice thermal conductivity", "of": {"temperature_K": 600}, "method": {"name": "the phonons' Boltzmann equation with three-phonon, four-phonon and isotope scattering but none by spins, and wave-like tunnelling between branches, on forces from r²SCAN+U", "program": "The DFT code, phono3py 4.13 and FourPhonon 1.3, with our own scripts for the force constants", "known_error": "In our test of r²SCAN near 300 K on 7 crystals with such strongly damped phonons, it was typically a factor of 1.4 from the measured value, and mostly too low. None of those was a metal or a magnet, or held hydrogen."}, "notes": ["The crystal is taken as perfectly ordered, and any mixing of its elements on one kind of site, as in a solid solution, would usually lower the conductivity, and greatly if their masses differ widely.", "The conductivity is a mean over directions, for the perfect lattice as it is at 0 K, whether or not that survives to this temperature.", "The force constants were fitted to the forces in 44 randomly displaced supercells, with Born charges found by perturbation theory with PBEsol+U, on the crystal as relaxed in that, with a U of 2.8 eV on Cr and 6.2 eV on W.", "The strongest bonds set the cubic forces' share, which says little of a loosely held atom.", "The carriers' medians are weighted by the heat that each mode carries, and that of the free path needn't be the product of the other two. These medians follow whichever modes still carry the heat, so more scattering can raise them.", "Branches are counted from the lowest at each wavevector.", "The phonons' mesh has 810 wavevectors, and a listed mode's share of the heat is that of all its equivalent wavevectors together. The modes nearest Γ also stand for the longer waves that the mesh misses, so their shares, and those of the lowest frequencies, depend on the mesh. The four-phonon rates are sampled at random, so the lifetime and share of a mode that is scattered mostly that way can be far off.", "Tunnelling between branches is in the conductivity, and is left out of the shares of the heat and of the medians.", "An element's sites are numbered in the order in which the structure lists them.", "The heat capacity and the diffusivity too are the vibrations' alone.", "Wavevectors q are in the reciprocal axes of the conventional cell.", "The values leave out spin–orbit coupling.", "The remaining notes are on the crystal's structure and ground state.", "In our tests on oxides, the gap in r²SCAN with a U missed measured ones by 0.5 eV on average, and was about as often too wide as too narrow.", "r²SCAN+U can choose the wrong magnetic order, or give one to a crystal that really has none."], "caution": "Some of these results are doubtful; see the notes after them.", "values": {"conductivity_W_per_m_K": 2.4, "conductivity_by_axis_W_per_m_K": {"a": 2.8, "b": 2.8, "c": 1.6}, "isotopically_pure_conductivity_W_per_m_K": 2.4, "conductivity_in_100_nm_grains_W_per_m_K": 2.1, "conductivity_by_axis_within_one_100_nm_grain_W_per_m_K": {"a": 2.4, "b": 2.4, "c": 1.4}, "frequency_below_which_heat_is_carried_in_100_nm_grains_cm-1": {"50%": 85, "90%": 345}, "percent_of_heat_by_the_lowest_three_branches_in_100_nm_grains": 51, "lattice_thermal_diffusivity_mm2_per_s": 0.85, "isochoric_heat_capacity_MJ_per_m3_K": 2.83, "heat_carriers": {"median_free_path_nm": 7.6, "median_speed_km_per_s": 2.8, "median_lifetime_ps": 3.0, "percent_of_heat_capacity_that_carries_half_the_heat": 1.3}, "frequency_below_which_heat_is_carried_cm-1": {"50%": 74, "90%": 334}, "percent_of_heat_by_frequency_cm-1": {"0 to 50": 30, "50 to 100": 32, "100 to 150": 14, "150 to 200": 7, "200 to 250": 2, "250 to 300": 2, "300 to 350": 5, "350 to 400": 4, "over 400": 4}, "percent_of_heat_by_branch": {"1": 16, "2": 18, "3": 24, "4": 3, "5": 1, "6": 5, "7 to 30": 33}, "modes_that_carry_the_most_heat": [{"branch": 3, "at": "q = (1/9, 0, 0)", "equivalent_wavevectors": 4, "frequency_cm-1": 40, "speed_km_per_s": 5.8, "lifetime_ps": 13, "percent_of_heat": 5.5}, {"branch": 3, "at": "q = (1/9, 0, 1/5)", "equivalent_wavevectors": 8, "frequency_cm-1": 52, "speed_km_per_s": 5.2, "lifetime_ps": 6.3, "percent_of_heat": 4.1}, {"branch": 3, "at": "q = (1/9, 1/9, 0)", "equivalent_wavevectors": 4, "frequency_cm-1": 55, "speed_km_per_s": 5.4, "lifetime_ps": 9.2, "percent_of_heat": 3.0}, {"branch": 1, "at": "q = (1/9, 0, 0)", "equivalent_wavevectors": 4, "frequency_cm-1": 20, "speed_km_per_s": 3.0, "lifetime_ps": 26, "percent_of_heat": 3.0}, {"branch": 3, "at": "q = (1/9, 1/9, 1/5)", "equivalent_wavevectors": 8, "frequency_cm-1": 64, "speed_km_per_s": 4.9, "lifetime_ps": 5.1, "percent_of_heat": 2.6}, {"branch": 2, "at": "q = (1/9, 0, 0)", "equivalent_wavevectors": 4, "frequency_cm-1": 23, "speed_km_per_s": 3.3, "lifetime_ps": 16, "percent_of_heat": 2.2}, {"branch": 2, "at": "q = (1/9, 0, 1/5)", "equivalent_wavevectors": 8, "frequency_cm-1": 32, "speed_km_per_s": 3.0, "lifetime_ps": 9.2, "percent_of_heat": 2.0}, {"branch": 3, "at": "q = (0, 0, 1/5)", "equivalent_wavevectors": 2, "frequency_cm-1": 33, "speed_km_per_s": 4.2, "lifetime_ps": 12, "percent_of_heat": 1.7}], "heat_capacity_weighted_anharmonic_linewidth_percent_of_frequency": 5.0, "cubic_forces_at_classical_thermal_displacements_percent_of_harmonic": 23, "four_phonon_percent_of_heat_carrying_phonons_scattering": 18, "tunnelling_percent_of_conductivity": 17}, "structure": {"cell": {"a": 5.611, "c": 8.773}, "sites": [["Ba", "4d", 0, 0.5, 0.25], ["Cr", "2a", 0, 0, 0], ["W", "2b", 0, 0, 0.5], ["O", "4e", 0, 0, 0.2809], ["O", "8h", 0.2566, 0.2566, 0]], "relaxed_in": "r²SCAN+U (U = 1 eV on Cr and 3 eV on W)", "starting_structure": "a calculated one from the Alexandria database"}, "ground_state": {"method": "r²SCAN+U", "program": "dft", "energy_above_hull_meV_per_atom": 55, "magnetic_order": "antiferromagnetic"}, "notes_on_the_results": {"notes": ["Those differ slightly, which adds to the error of any difference between the runs, and can by itself fail a check.", "The forces are those of the antiferromagnetic state that was calculated, at 0 K. Its spins or orbitals then have less symmetry than the crystal, so the fit averages the force constants over their domains, and misses the harmonic forces by 2.2%. Heat that the spins carry is left out, and so is their scattering of phonons. That scattering would lower the lattice's part, above all where the spins are disordered. In our test at 300 K, MnF₂, MnO and MnTe, and NiO and Fe₂O₃ with a U, came out at 0.7 to 1.4 times their measured conductivities, but Cr₂O₃ at 3.4 times.", "The conductivity would be 22% higher without four-phonon scattering, and 1% lower in the relaxation-time approximation.", "Our own correction for the longest sound waves, which phono3py's mesh samples poorly, gives 10% of the conductivity.", "The grains' walls are taken to scatter every phonon. The conductivity in grains includes 0.40 W/(m K) of tunnelling, which was calculated again with the walls' scattering added to the modes' widths. The values by axis within one grain include tunnelling.", "Tunnelling isn't calculated again for the mean values without four-phonon scattering and with one isotope of each element, but is held at 0.40 W/(m K).", "By the fitted force constants, the lowest optical mode at Γ is 92 cm⁻¹, moving the atoms mostly perpendicular to c, with 100% of its kinetic energy on O (100% on O2); and the lowest mode of the waves that double the cell, at q = (1/2, 0, 1/2), is 68 cm⁻¹, moving the atoms mostly along c, with 68% of its kinetic energy on Ba and 25% on W. A mode can be low because its atoms are heavy, so these shares needn't show which atom is held most loosely.", "At 600 K its phonons are strongly damped. Heat then also shifts their frequencies, which is left out, and can change the value by a third or more.", "A separate calculation of its harmonic spectrum, by frozen waves, found no imaginary mode at its own wavevectors.", "The remaining notes are on the crystal's structure and ground state.", "The lowest calculated mixture of competing phases rests on the fitted energy of W, with which that metal's compounds are usually off by 0.1 eV for each of its atoms, and seldom by over 0.3. Alloys and other metal-rich compounds of W are left out in r²SCAN+U, and one of them might lower the mixture."]}, "run_times": {"this_property": ["Drawing of randomly displaced supercells: 2 s on 4 vCPUs (AMD EPYC).", "r²SCAN+U single point, 47 runs (spin-polarised): from 25 s (60 atoms, 2×2×2 k-mesh) to 2.3 min (100 atoms, 12 k-points) on 16 vCPUs, summing to 44 min.", "r²SCAN+U single point (100 atoms, 6 k-points, spin-polarised): 6.1 min on 16 vCPUs (AMD EPYC).", "PBEsol+U single point, 5 runs (20 atoms, spin-polarised): from 13 s (32 k-points, light settings) to 36 s (150 k-points) on 4 vCPUs (AMD EPYC), summing to 94 s.", "PBEsol+U single point (20 atoms, 256 k-points, spin-polarised): 13 s on 16 vCPUs (AMD EPYC).", "PBEsol+U search for the lowest filling of the orbitals, 2 runs (20 atoms, 8 k-points, spin-polarised, light settings): 7 to 8 s each on 4 vCPUs (AMD EPYC).", "PBEsol+U relaxation, 2 runs (20 atoms, spin-polarised): 10 s (32 k-points, 5 steps) and 10 s (72 k-points, 2 steps) on 16 vCPUs (AMD EPYC).", "PBEsol+U single point with band energies, 3 runs (20 atoms, 150 k-points, spin-polarised): from 13 s (bands at 27 k-points) to 29 s (bands at 96 k-points) on 16 vCPUs (AMD EPYC), summing to 56 s.", "PBEsol+U DFPT permittivity and Born charges with their ground state (20 atoms, 96 k-points, further k-points of its own for the field's response, spin-polarised): 50 s on 16 vCPUs (AMD EPYC).", "phono3py and FourPhonon, phonon Boltzmann transport with three-phonon scattering and randomly sampled four-phonon processes, after a fit of force constants to given forces (10 atoms, 810 three-phonon q-points): 3.1 min on 16 vCPUs (AMD EPYC).", "Together these used 15 vCPU-hours."]}}